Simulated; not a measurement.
{"formula": "YAlSi", "space_group": "P-6m2", "property": "plasma frequency and Fermi velocity", "method": {"name": "r²SCAN", "program": "The DFT code and BoltzTraP2 26.3.1", "known_error": "In our tests on 28 metals, its plasma frequencies missed the measured ones by 13% in the median and were mostly too high, most of all in the magnets Fe and FeSn, at 1.7 and 2.6 times the measured."}, "notes": ["BoltzTraP2 interpolated the bands from 1632 irreducible k-points. The sums over the Fermi surface are at 300 K, without spin–orbit coupling. The plasma frequency is Drude's, unscreened. All electrons are taken to have one mean free path λ, which isn't calculated. Correlations that make electrons heavier are left out."], "structure": {"cell": {"a": 4.166, "c": 4.009}, "sites": [["Y", "1a", 0, 0, 0], ["Al", "1d", "1/3", "2/3", 0.5], ["Si", "1f", "2/3", "1/3", 0.5]], "relaxed_in": "r²SCAN", "starting_structure": "a calculated one from the Alexandria database"}, "values": {"plasma_frequency_eV": 2.13, "rms_fermi_velocity_1e5_m_per_s": 5.31, "resistivity_times_mean_free_path_1e-16_ohm_m2": 61.0, "lowest_plasma_frequency_eV": 2.08, "highest_plasma_frequency_eV": 2.15, "resistivity_times_mean_free_path_along_best_axis_1e-16_ohm_m2": 60.7, "resistivity_times_mean_free_path_along_worst_axis_1e-16_ohm_m2": 61.7}, "ground_state": {"method": "r²SCAN", "program": "dft", "energy_above_hull_meV_per_atom": 7, "magnetic_order": "none"}, "notes_on_the_results": {"notes": ["The plasma frequency is 2.15 eV in the ab plane and 2.08 along c, with a root mean square of 2.13. On their own k-mesh, these sums have 0.12 states per eV and atom at the Fermi level.", "The resistivity times λ is 60.7 × 10⁻¹⁶ Ω m² in the ab plane and 61.7 along c, with a harmonic mean of 61.0.", "The remaining notes are on the crystal's structure and ground state.", "The crystal lies 7 meV per atom above another structure of this formula, a measured one (COD 1533018) in space group Cmcm."]}, "run_times": {"this_property": ["r²SCAN single point with band energies, 6 runs (3 atoms, 10×10×10 k-mesh): from 9 s (bands at 112 k-points) to 14 s (bands at 320 k-points) on 4 vCPUs (Intel Xeon), summing to 70 s.", "r²SCAN single point with band energies (3 atoms, 10×10×10 k-mesh, bands at 1,632 k-points): 9 s on 16 vCPUs (Intel Xeon).", "BoltzTraP2, band interpolation and Boltzmann transport, 4 runs (3 atoms, 3 bands): from 7 s (112 irreducible k-points) to 23 s (1,632 irreducible k-points) on 4 vCPUs (Intel Xeon), summing to 46 s.", "Together these used 10 vCPU-minutes."]}}